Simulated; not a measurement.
{"material": "amorphous SiO₂/largely crystalline HfO₂ with an oxide layer of Y", "family": "dipole layers between amorphous silica and largely crystalline hafnia", "design": {"dopant": "Y", "codopant": null, "share": 50}, "added_cations_1e14_per_cm2": {"Y": 7.26}, "method": "Learned potentials made this structure. NEP89 quenched the two films, and PET-MAD relaxed them, and then, with every mass set to 25 u, melted the middle of the stack at 5000 K, held it at 3200 K for 4.5 ps, cooled it to 1400 K in 9 ps and then to 100 K, and relaxed it. r²SCAN at 500 eV (PAW, Γ point, dipole correction) then relaxed it for up to 12 steps, towards 0.12 eV/Å. Atoms tagged 0 stayed where the potentials put them, and those tagged 2 moved as one body. The undoped stacks' and crystalline oxides' values were calculated beforehand in the DFT code, with the same PAW files. A threshold shift is the vacuum step of a blank, which is the same stack with a layer of HfO₂, less this stack's.", "check_against_measurements": "This method missed its check: for six elements, differences between mean shifts were 0.32 V off, where 0.25 was allowed and predicting no change gives 0.44. That supports a large change's direction, and not its size. The other quantities are unchecked. Measured with Y alone, in other stacks: −0.14 V for 0.1 nm of its oxide, and −0.22 V for 0.7 nm (Zheng et al., IEEE Transactions on Electron Devices, 2022).", "limits": "There is no silicon channel, gate metal or fixed charge, and the layer was put at the interface by hand. The potentials have no explicit long-range electrostatics. PET-MAD's energies favour large dipoles more than r²SCAN's do, so it probably exaggerates differences between layers. The slab's free faces can set its gap. The melt's height is fixed by an assumed volume for each oxide, which the added thickness mostly repeats.", "note": "This is one small glass. Its step scatters from glass to glass by 0.6 to 1.2 V, depending on the layer, so only the mean of many is a prediction. A state's shares are as the DFT code divides it among the atoms, and another division would give other shares.", "zero_of_the_shifts": "The blank only adds HfO₂ to HfO₂, which should shift nothing, yet its vacuum step lies 0.26 ± 0.05 V from that of the stack with no layer, for an unknown cause. So the zero of these shifts is unsure by about that much, and those from the blank were mostly more negative than the measured ones.", "threshold_shift_of_all_cells_V": {"mean": -0.468, "standard_error": 0.07, "cells": 128, "mean_from_the_stack_with_no_layer": -0.203}, "r2SCAN": {"vacuum_step_hafnia_less_silica_eV": -0.145, "slab_gap_eV": 4.238, "highest_filled_state_shares": {"Si": 0.0, "O": 0.95, "Hf": 0.05, "Y": 0.0}, "lowest_empty_state_shares": {"Si": 0.1, "O": 0.6, "Hf": 0.09, "Y": 0.21}, "threshold_shift_V": -1.122, "largest_force_left_eV_per_angstrom": 0.11, "dopants": {"Y": {"effective_coordination_number": 5.3, "oxygen_bond_angstrom": 2.26, "share_of_its_oxygens_on_Si": 0.41, "share_of_its_oxygens_on_Hf": 0.76}}, "Si_O_Si_bridges": 41, "oxygens_on_one_Si": 14, "O_O_bonds": 0}, "structure_from_the_learned_potentials": {"cell_angstrom": [10.5, 10.5, 29.0], "elements": "Si O Si O O O O O O Si O O Si O O O Si O O O Si O O O Si O O O O O Si O Si Si Si Si Si Si O O O O O Si Si O O O Si O O Si O Si Si O O Si O Si O O O O Si O O O O O Si O O O O Hf O O O O Hf O O Hf O Hf Hf O O O O O Hf O Hf O Hf O Hf Hf Hf O Hf O Hf O Hf O Hf O O Hf O O Hf O Hf O O O O O O Hf Hf Hf Hf O O O O Hf O O O O O O O O O Hf O O O Y O O Y O O Y Y O O Y O Y O O O O Y Y", "tags": "11010110011110111000000011111010111100011100100100101001100110111001000112222112122212121111211211121212221122211211221112111221122222221111221211111111111111111111", "positions_angstrom": [[5.276, 0.643, 16.198], [4.141, 1.549, 15.444], [9.562, 9.841, 6.497], [0.542, 6.519, 11.519], [8.583, 8.67, 5.889], [0.6, 3.399, 12.182], [1.9, 1.189, 11.804], [3.155, 3.699, 8.053], [9.185, 4.072, 5.793], [5.704, 4.268, 11.385], [3.102, 9.859, 10.519], [0.8, 9.194, 11.574], [8.139, 8.442, 9.551], [2.905, 9.26, 7.785], [4.403, 7.882, 9.587], [5.749, 3.452, 9.952], [3.029, 8.758, 9.321], [1.441, 1.63, 7.488], [7.373, 2.01, 5.972], [2.531, 6.176, 7.502], [7.741, 3.559, 6.424], [5.068, 5.57, 7.782], [2.299, 7.861, 5.562], [6.284, 1.317, 8.244], [2.152, 10.086, 11.836], [1.407, 2.957, 9.823], [9.634, 7.838, 9.719], [6.065, 4.254, 14.513], [7.086, 4.045, 12.226], [8.574, 0.166, 7.514], [7.631, 8.848, 12.365], [7.752, 3.458, 8.079], [4.419, 6.704, 10.707], [6.852, 2.569, 9.153], [7.536, 4.249, 13.788], [8.574, 0.675, 10.815], [7.122, 0.737, 6.987], [2.515, 6.272, 5.885], [0.587, 4.054, 7.508], [2.841, 9.843, 13.322], [10.06, 1.271, 10.813], [3.424, 5.544, 9.936], [2.121, 0.061, 5.584], [1.067, 1.28, 5.919], [9.047, 7.126, 14.413], [4.037, 5.784, 5.408], [10.129, 0.573, 5.585], [1.728, 7.843, 9.586], [3.575, 5.255, 8.337], [0.416, 9.106, 7.009], [8.216, 10.433, 12.243], [7.108, 8.424, 6.588], [8.335, 8.171, 15.51], [5.492, 5.781, 6.222], [1.964, 9.177, 6.459], [8.354, 10.031, 9.734], [6.328, 8.938, 13.248], [1.657, 3.068, 8.224], [7.347, 8.009, 8.148], [0.819, 2.19, 11.15], [8.304, 5.705, 14.072], [6.373, 9.893, 6.429], [3.679, 6.997, 12.108], [4.321, 3.94, 12.209], [0.489, 7.846, 10.646], [0.985, 2.749, 5.21], [1.237, 5.369, 5.337], [7.68, 1.936, 10.387], [6.233, 7.219, 5.956], [6.572, 4.59, 5.896], [0.334, 4.105, 5.907], [7.32, 8.128, 10.928], [5.284, 0.943, 17.844], [2.218, 8.147, 21.97], [0.454, 3.214, 23.785], [3.966, 7.034, 22.256], [5.712, 5.627, 21.77], [7.398, 5.342, 17.14], [3.986, 1.585, 20.141], [7.471, 0.407, 23.721], [5.581, 5.778, 19.703], [3.962, 3.218, 23.783], [0.461, 0.405, 23.727], [3.96, 1.783, 22.258], [9.43, 2.38, 18.022], [0.466, 7.031, 22.263], [7.196, 7.463, 17.126], [7.458, 3.216, 23.78], [7.368, 1.471, 19.697], [5.85, 7.124, 15.492], [0.072, 9.451, 19.284], [4.476, 9.723, 15.827], [9.209, 4.366, 23.358], [9.114, 10.367, 17.294], [5.971, 10.332, 19.52], [2.205, 0.37, 21.773], [9.246, 0.568, 19.229], [0.452, 7.039, 20.212], [1.823, 6.031, 15.784], [2.208, 4.366, 23.358], [2.081, 5.946, 19.62], [5.71, 2.898, 21.963], [5.531, 5.237, 16.2], [3.959, 5.657, 23.724], [0.456, 1.78, 22.256], [3.973, 8.466, 23.784], [9.176, 7.915, 19.767], [1.927, 6.866, 17.762], [5.711, 4.367, 23.352], [7.466, 8.466, 23.782], [5.717, 8.15, 21.961], [4.347, 2.886, 18.616], [0.798, 4.453, 19.488], [9.209, 5.626, 21.777], [2.355, 0.169, 15.233], [3.91, 6.886, 20.171], [9.219, 9.619, 23.354], [9.22, 8.148, 21.969], [2.784, 7.757, 15.452], [0.43, 10.099, 15.242], [7.351, 6.832, 20.036], [0.471, 8.463, 23.79], [1.804, 1.998, 14.669], [2.373, 0.391, 19.438], [0.76, 3.115, 18.177], [7.462, 1.782, 22.252], [5.719, 9.616, 23.353], [0.785, 4.24, 16.482], [6.767, 0.805, 15.665], [5.714, 0.374, 21.77], [7.457, 5.659, 23.73], [7.466, 7.033, 22.257], [3.963, 0.407, 23.726], [2.208, 2.894, 21.972], [9.215, 0.373, 21.766], [2.203, 5.622, 21.774], [9.102, 7.465, 17.878], [3.569, 4.608, 19.076], [6.161, 8.951, 17.982], [8.571, 3.124, 14.319], [0.46, 5.655, 23.735], [2.218, 9.616, 23.358], [7.896, 9.521, 19.826], [9.208, 2.901, 21.964], [0.567, 1.497, 19.896], [7.459, 3.24, 17.949], [2.496, 2.049, 18.112], [2.178, 10.009, 17.417], [2.052, 5.143, 11.825], [1.899, 4.894, 13.978], [8.907, 8.091, 13.09], [3.719, 3.358, 14.313], [3.886, 8.356, 17.576], [5.763, 5.858, 10.947], [5.257, 6.536, 17.864], [0.28, 8.804, 17.086], [3.589, 4.972, 15.843], [0.238, 3.462, 14.417], [5.472, 3.352, 17.004], [6.06, 3.878, 19.459], [3.958, 9.599, 19.466], [0.009, 6.849, 15.084], [8.63, 10.425, 15.203], [4.481, 8.181, 14.013]]}, "structure_after_r2SCAN": {"cell_angstrom": [10.5, 10.5, 29.0], "elements": "Si O Si O O O O O O Si O O Si O O O Si O O O Si O O O Si O O O O O Si O Si Si Si Si Si Si O O O O O Si Si O O O Si O O Si O Si Si O O Si O Si O O O O Si O O O O O Si O O O O Hf O O O O Hf O O Hf O Hf Hf O O O O O Hf O Hf O Hf O Hf Hf Hf O Hf O Hf O Hf O Hf O O Hf O O Hf O Hf O O O O O O Hf Hf Hf Hf O O O O Hf O O O O O O O O O Hf O O O Y O O Y O O Y Y O O Y O Y O O O O Y Y", "tags": "11010110011110111000000011111010111100011100100100101001100110111001000112222112122212121111211211121212221122211211221112111221122222221111221211111111111111111111", "positions_angstrom": [[4.913, 0.511, 16.076], [3.782, 1.45, 15.36], [9.562, 9.841, 6.497], [0.404, 6.5, 11.411], [8.583, 8.67, 5.889], [0.286, 3.337, 12.041], [1.746, 1.19, 11.76], [3.155, 3.699, 8.053], [9.185, 4.072, 5.793], [5.517, 4.219, 11.312], [2.998, 9.87, 10.514], [0.676, 9.189, 11.538], [8.024, 8.462, 9.555], [2.905, 9.26, 7.785], [4.318, 7.876, 9.612], [5.645, 3.459, 9.849], [2.96, 8.758, 9.327], [1.441, 1.63, 7.488], [7.373, 2.01, 5.972], [2.531, 6.176, 7.502], [7.741, 3.559, 6.424], [5.068, 5.57, 7.782], [2.299, 7.861, 5.562], [6.284, 1.317, 8.244], [2.013, 10.084, 11.809], [1.356, 2.954, 9.81], [9.55, 7.97, 9.69], [5.807, 4.1, 14.379], [6.892, 3.95, 12.13], [8.574, 0.166, 7.514], [7.493, 8.777, 12.315], [7.752, 3.458, 8.079], [4.28, 6.687, 10.722], [6.813, 2.587, 9.144], [7.287, 4.086, 13.703], [8.441, 0.65, 10.774], [7.122, 0.737, 6.987], [2.515, 6.272, 5.885], [0.587, 4.054, 7.508], [2.645, 9.813, 13.29], [9.968, 1.148, 10.606], [3.323, 5.543, 9.909], [2.121, 0.061, 5.584], [1.067, 1.28, 5.919], [8.81, 6.978, 14.323], [4.037, 5.784, 5.408], [10.129, 0.573, 5.585], [1.642, 7.86, 9.546], [3.575, 5.255, 8.337], [0.416, 9.106, 7.009], [8.153, 10.353, 12.196], [7.108, 8.424, 6.588], [8.073, 8.019, 15.384], [5.492, 5.781, 6.222], [1.964, 9.177, 6.459], [8.027, 10.062, 9.692], [6.217, 8.944, 13.226], [1.657, 3.068, 8.224], [7.347, 8.009, 8.148], [0.646, 2.137, 11.058], [8.136, 5.506, 14.004], [6.373, 9.893, 6.429], [3.491, 6.976, 12.082], [4.105, 3.865, 12.062], [0.397, 7.861, 10.601], [0.985, 2.749, 5.21], [1.237, 5.369, 5.337], [7.6, 1.972, 10.418], [6.233, 7.219, 5.956], [6.572, 4.59, 5.896], [0.334, 4.105, 5.907], [7.182, 8.064, 10.883], [4.894, 0.799, 17.708], [1.769, 7.98, 21.754], [0.006, 3.047, 23.569], [3.518, 6.866, 22.041], [5.264, 5.46, 21.555], [7.02, 5.227, 17.058], [3.527, 1.484, 19.927], [7.022, 0.24, 23.506], [5.125, 5.644, 19.494], [3.514, 3.051, 23.568], [0.012, 0.238, 23.512], [3.512, 1.616, 22.043], [9.029, 2.202, 17.808], [0.018, 6.864, 22.048], [6.816, 7.325, 16.965], [7.01, 3.049, 23.565], [6.974, 1.345, 19.566], [5.628, 6.926, 15.275], [-0.357, 9.291, 19.101], [4.096, 9.602, 15.727], [8.76, 4.199, 23.142], [8.702, 10.188, 17.109], [5.56, 10.187, 19.356], [1.756, 0.203, 21.557], [8.831, 0.406, 19.032], [0.021, 6.874, 20.001], [1.572, 5.854, 15.654], [1.76, 4.198, 23.142], [1.63, 5.768, 19.415], [5.262, 2.731, 21.747], [5.198, 5.057, 16.038], [3.51, 5.49, 23.509], [0.008, 1.613, 22.04], [3.524, 8.299, 23.569], [8.754, 7.769, 19.582], [1.53, 6.738, 17.578], [5.263, 4.2, 23.136], [7.018, 8.299, 23.567], [5.268, 7.983, 21.746], [3.934, 2.747, 18.374], [0.342, 4.28, 19.283], [8.761, 5.459, 21.562], [1.99, 0.082, 15.184], [3.457, 6.742, 19.939], [8.771, 9.452, 23.138], [8.772, 7.981, 21.754], [2.654, 7.47, 15.299], [0.088, 9.979, 15.086], [6.901, 6.685, 19.818], [0.023, 8.296, 23.575], [1.437, 1.891, 14.542], [1.956, 0.249, 19.25], [0.355, 2.936, 17.98], [7.013, 1.615, 22.036], [5.271, 9.448, 23.138], [0.44, 4.099, 16.317], [6.382, 0.619, 15.498], [5.265, 0.206, 21.555], [7.009, 5.492, 23.514], [7.018, 6.866, 22.042], [3.515, 0.24, 23.511], [1.759, 2.727, 21.757], [8.766, 0.206, 21.551], [1.754, 5.455, 21.559], [8.716, 7.283, 17.712], [3.118, 4.47, 18.786], [5.73, 8.786, 17.827], [8.27, 2.902, 14.196], [0.012, 5.488, 23.519], [1.769, 9.449, 23.143], [7.474, 9.377, 19.621], [8.76, 2.734, 21.749], [0.15, 1.346, 19.691], [7.116, 3.191, 17.954], [2.083, 1.871, 17.866], [1.774, 9.83, 17.248], [1.831, 5.045, 11.696], [1.639, 4.755, 13.817], [8.723, 7.926, 12.988], [3.37, 3.17, 14.126], [3.48, 8.198, 17.476], [5.61, 5.828, 10.964], [4.851, 6.389, 17.634], [-0.153, 8.619, 16.892], [3.266, 4.661, 15.742], [-0.096, 3.37, 14.28], [5.237, 3.18, 16.868], [5.562, 3.73, 19.343], [3.546, 9.477, 19.322], [-0.222, 6.745, 14.985], [8.26, 10.328, 15.014], [4.291, 8.134, 13.948]]}, "run_times": ["melt and quench of 2 cells with the learned potential PET-MAD, 64 runs (164 atoms): 2,638 to 8,267 s each on 4 vCPUs (AMD EPYC, Intel Xeon).", "r²SCAN relaxation, 128 runs (164 atoms): 107 to 719 s each on 16 vCPUs (AMD EPYC, Intel Xeon).", "HSE06 single point, 4 runs (164 atoms): 399 to 619 s each on 16 vCPUs (AMD EPYC, Intel Xeon)."]}